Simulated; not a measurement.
{"formula": "Na2Li2TiS4", "space_group": "I-42m", "property": "effective masses", "method": {"name": "r²SCAN without spin–orbit coupling or phonons, as the bare bands' conductivity masses, averaged over each edge's carriers at 300 K", "program": "The DFT code and BoltzTraP2 26.3.1", "known_error": "We have no test on bands as narrow as its holes', whose masses depend strongly on the functional, and whose real carriers often hop as small polarons, while in our tests the electrons' masses of 12 semiconductors were 8% off HSE06's."}, "notes": ["A carrier's mass is the harmonic mean over directions.", "The distance to the next band is the least at one k-point, among the states within 0.1 eV of the edge.", "Coordinates of k are in the reciprocal axes of the conventional cell.", "The remaining notes are on the crystal's structure and ground state.", "The gap in r²SCAN is typically 20 to 30% too narrow, by our tests."], "values": {"electron_mass_mₑ": 2.8, "electron_masses_by_direction_mₑ": {"in the ab plane": 1.9, "along c": 19}, "electron_density_of_states_mass_mₑ": 4.1, "effective_density_of_conduction_states_at_300_K_per_cm3": 2.1e+20, "conduction_bottom_at": "zone-boundary point k = (0, 0, 1)", "distance_to_the_next_conduction_band_eV": 0.01, "hole_mass_mₑ": 3.2, "hole_masses_by_direction_mₑ": {"in the ab plane": 2.4, "along c": 12}, "hole_density_of_states_mass_mₑ": 10, "effective_density_of_valence_states_at_300_K_per_cm3": 8.1e+20, "valence_top_at": "near k = (0.49, 0, 0.04)", "distance_to_the_next_valence_band_eV": 0.0}, "structure": {"cell": {"a": 6.042, "c": 11.985}, "sites": [["Na", "4e", 0, 0, 0.2838], ["Li", "4c", 0, 0.5, 0], ["Ti", "2a", 0, 0, 0], ["S", "8i", 0.2186, 0.2186, 0.1047]], "relaxed_in": "r²SCAN", "starting_structure": "a calculated one, made by putting other elements into a structure from the Materials Project or the Crystallography Open Database and relaxing it with the learned potential PET-OMat"}, "ground_state": {"method": "r²SCAN", "program": "dft", "energy_above_hull_meV_per_atom": 24, "magnetic_order": "none"}, "run_times": {"this_property": ["r²SCAN single point with band energies, 3 runs (9 atoms, 75 k-points): from 7 s (bands at 1 k-point) to 17 s (bands at 30 k-points) on 4 vCPUs (Intel Xeon), summing to 34 s.", "r²SCAN single point with band energies, 4 runs (9 atoms, 75 k-points): from 13 s (bands at 253 k-points) to 19 s (bands at 320 k-points) on 16 vCPUs (Intel Xeon), summing to 64 s.", "BoltzTraP2, band interpolation and Boltzmann transport (9 atoms, 5 bands, 436 irreducible k-points): 12 s on 4 vCPUs (Intel Xeon).", "Together these used 20 vCPU-minutes."]}}